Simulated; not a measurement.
{"formula": "In7SnBi2", "space_group": "P-1", "property": "Mössbauer parameters", "of": {"nucleus": "119Sn"}, "method": {"name": "r²SCAN+rVV10", "program": "dft", "known_error": "In our tests its isomer shifts missed 27 measured ones by 0.12 mm/s on average, and its splittings were typically a quarter off, and too large for tin(II)."}, "notes": ["The parameters are for atoms at rest. Velocities are for the γ ray of 23.87 keV. The splitting has the sign of eQVzz, for the excited level's tabulated quadrupole moment Q of −132 mb (Stone, IAEA, INDC(NDS)-0833, 2021).", "The isomer shift is against CaSnO₃ or SnO₂, from the density at the nucleus by a straight line that is fitted to the measured shifts of 27 sites. How well it ranks similar crystals hasn't been tested.", "Spin–orbit coupling is left out, which can move the gradients at and beside In, Sn and Bi. In our tests it moved some heavy elements' by next to nothing, and Bi's in Bi₂Se₃ by over half."], "caution": "The crystal's structure or ground state is in some doubt; see the notes after the results.", "structure": {"cell": {"a": 4.418, "b": 6.633, "c": 10.012, "alpha": 94.06, "beta": 76.34, "gamma": 78.18}, "sites": [["In", "1a", 0, 0, 0], ["In", "2i", 0.035, 0.5965, 0.8049], ["In", "2i", 0.4718, 0.1132, 0.2891], ["In", "2i", 0.5014, 0.2967, 0.9097], ["Sn", "1h", 0.5, 0.5, 0.5], ["Bi", "2i", 0.016, 0.1973, 0.6101]], "relaxed_in": "r²SCAN+rVV10", "starting_structure": "a calculated one from the Alexandria database"}, "values": {"sites": {"Sn": {"isomer_shift_mm_per_s": 2.74, "quadrupole_splitting_mm_per_s": 0.53, "Vzz_1e21_V_per_m2": -5.9, "asymmetry": 0.74, "Vzz_axis": "at 70° to its shortest bond (to Bi)"}}}, "ground_state": {"method": "r²SCAN+rVV10", "program": "dft", "energy_above_hull_meV_per_atom": 40, "magnetic_order": "none"}, "notes_on_the_results": {"notes": ["By Löwdin's projections, Sn's valence shell holds 1.60 s and 2.31 p electrons, of which the p orbital along the axis of Vzz holds 0.82 electrons, and the two across it 0.75 each on average. These counts move charge from anions to cations, so they compare only between sites with like neighbours, and to about 0.03 electron. In our tests an imbalance of under 0.2 electron followed the gradient poorly. In a few test crystals an s electron was worth about +3.6 mm/s of shift, and a p electron −0.4.", "The remaining notes are on the crystal's structure and ground state.", "The crystal's relaxation moved far from the starting structure."]}, "run_times": {"this_property": ["r²SCAN+rVV10 single point with electric field gradients, 2 runs (10 atoms): 45 s (768 k-points) and 72 s (1,596 k-points) on 16 vCPUs (AMD EPYC).", "r²SCAN+rVV10 single point (10 atoms, 352 k-points): 36 s on 16 vCPUs (AMD EPYC).", "Together these used 41 vCPU-minutes."]}}